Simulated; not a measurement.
{"formula": "LaScFe2Ge2C", "space_group": "Cm", "property": "electric field gradients and quadrupole couplings", "method": {"name": "r²SCAN", "program": "dft", "known_error": "In our tests on 74 crystals, none a known magnet or with a U, 83 quadrupole couplings lay typically 10% from the measured ones, but small ones can be far off, and in four salts with nearly degenerate d orbitals Fe's Mössbauer splittings were mostly 1.6 to 3 times too large."}, "notes": ["The gradients are for atoms at rest. Vzz is the tensor's principal value of largest size. A coupling is the size of eQVzz/h, for the isotope's tabulated quadrupole moment Q (Stone, IAEA, INDC(NDS)-0833, 2021). A site's number counts its element's sites in the structure's order.", "The gradients are those of the magnetic state, whose order, uneven filling of the orbitals or slight distortion can give a site a gradient or an asymmetry that the structure's symmetry forbids. Where it makes a site's atoms differ, the largest is given. An NQR line leaves out the hyperfine field of that order, which would split it.", "The remaining notes are on the crystal's structure and ground state.", "r²SCAN puts the magnetic metals Cr, Fe and Co too low in energy beside many of their compounds, so one that has been made can seem unstable, most of all where that element is among its competing phases.", "r²SCAN can give a metal moments that are too large, or that the real one lacks, and can choose the wrong order."], "caution": "The crystal's structure or ground state is in some doubt; see the notes after the results.", "structure": {"cell": {"a": 11.007, "b": 3.999, "c": 7.017, "beta": 129.9}, "sites": [["La", "2a", 0, 0, 0], ["Sc", "2a", 0.1125, 0, 0.5717], ["Fe", "2a", 0.3704, 0, 0.211], ["Fe", "2a", 0.7608, 0, 0.3903], ["Ge", "2a", 0.4035, 0, 0.5843], ["Ge", "2a", 0.7205, 0, -0.0041], ["C", "2a", 0.5738, 0, 0.3312]], "relaxed_in": "r²SCAN", "starting_structure": "a calculated one from the Open Quantum Materials Database"}, "values": {"sites": {"La": {"Vzz_1e21_V_per_m2": 3.05, "asymmetry": 0.5, "isotope": "139La", "quadrupole_coupling_size_MHz": 15.2, "highest_NQR_line_MHz": 3.17}, "Sc": {"Vzz_1e21_V_per_m2": -1.93, "asymmetry": 0.26, "Vzz_axis": "at 33° to its shortest bond (to C)", "isotope": "45Sc", "quadrupole_coupling_size_MHz": 10.3, "highest_NQR_line_MHz": 2.18}, "Fe1": {"Vzz_1e21_V_per_m2": -4.61, "asymmetry": 0.41}, "Fe2": {"Vzz_1e21_V_per_m2": -3.11, "asymmetry": 0.45}, "Ge1": {"Vzz_1e21_V_per_m2": 12.4, "asymmetry": 0.41, "isotope": "73Ge", "quadrupole_coupling_size_MHz": 58.8, "highest_NQR_line_MHz": 9.66}, "Ge2": {"Vzz_1e21_V_per_m2": 10.6, "asymmetry": 0.45, "isotope": "73Ge", "quadrupole_coupling_size_MHz": 50.2, "highest_NQR_line_MHz": 8.22}, "C": {"Vzz_1e21_V_per_m2": -2.39, "asymmetry": 0.32}}}, "ground_state": {"method": "r²SCAN", "program": "dft", "energy_above_hull_meV_per_atom": 92, "magnetic_order": "antiferromagnetic"}, "notes_on_the_results": {"notes": ["At La, Fe1, Fe2, Ge1, Ge2 and C, a coarser mesh of k-points may change the gradient by up to a quarter, or by 0.04 × 10²¹ V/m² where it is small.", "The remaining notes are on the crystal's structure and ground state.", "In its magnetic order, a distortion strains the crystal by up to 0.2% and shifts atoms by up to 0.02 Å, which is averaged out in the structure that is given."]}, "run_times": {"this_property": ["r²SCAN single point with electric field gradients, 2 runs (14 atoms, spin-polarised): 2.2 min (420 k-points) and 3.3 min (847 k-points) on 16 vCPUs (AMD EPYC)."]}}